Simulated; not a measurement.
{"formula": "KCr3S5", "space_group": "C2/m", "property": "electric field gradients and quadrupole couplings", "method": {"name": "r²SCAN", "program": "dft", "known_error": "In our tests on 74 crystals, none a known magnet or with a U, 83 quadrupole couplings lay typically 10% from the measured ones, but small ones can be far off, and in four salts with nearly degenerate d orbitals Fe's Mössbauer splittings were mostly 1.6 to 3 times too large."}, "notes": ["The gradients are for atoms at rest. Vzz is the tensor's principal value of largest size. A coupling is the size of eQVzz/h, for the isotope's tabulated quadrupole moment Q (Stone, IAEA, INDC(NDS)-0833, 2021). A site's number counts its element's sites in the structure's order.", "The remaining notes are on the crystal's structure and ground state.", "r²SCAN can choose the wrong magnetic order, or give one to a crystal that really has none."], "caution": "The crystal's structure or ground state is in some doubt; see the notes after the results.", "structure": {"cell": {"a": 19.297, "b": 3.523, "c": 12.169, "beta": 123.39}, "sites": [["K", "4i", 0.2463, 0, 0.327], ["Cr", "2a", 0, 0, 0], ["Cr", "2c", 0, 0, 0.5], ["Cr", "4i", 0.3368, 0, 0.1119], ["Cr", "4i", 0.4827, 0, 0.7273], ["S", "4i", 0.0737, 0, 0.8909], ["S", "4i", 0.0959, 0, 0.4234], ["S", "4i", 0.2433, 0, 0.8827], ["S", "4i", 0.4176, 0, 0.8455], ["S", "4i", 0.4251, 0, 0.3494]], "relaxed_in": "r²SCAN", "starting_structure": "a calculated one from the Materials Project"}, "values": {"sites": {"K": {"Vzz_1e21_V_per_m2": -1.94, "asymmetry": 0.73, "isotope": "39K", "quadrupole_coupling_size_MHz": 2.82, "highest_NQR_line_MHz": 1.53}, "Cr1": {"Vzz_1e21_V_per_m2": 2.95, "asymmetry": 0.43, "isotope": "53Cr", "quadrupole_coupling_size_MHz": 10.7, "highest_NQR_line_MHz": 5.51}, "Cr2": {"Vzz_1e21_V_per_m2": 1.32, "asymmetry": 0.74, "isotope": "53Cr", "quadrupole_coupling_size_MHz": 4.77, "highest_NQR_line_MHz": 2.6}, "Cr3": {"Vzz_1e21_V_per_m2": -1.64, "asymmetry": 0.1, "isotope": "53Cr", "quadrupole_coupling_size_MHz": 5.96, "highest_NQR_line_MHz": 2.98}, "Cr4": {"Vzz_1e21_V_per_m2": -2.6, "asymmetry": 0.02, "isotope": "53Cr", "quadrupole_coupling_size_MHz": 9.44, "highest_NQR_line_MHz": 4.72}, "S1": {"Vzz_1e21_V_per_m2": -3.07, "asymmetry": 0.42, "isotope": "33S", "quadrupole_coupling_size_MHz": 5.15, "highest_NQR_line_MHz": 2.65}, "S2": {"Vzz_1e21_V_per_m2": -2.13, "asymmetry": 0.28, "isotope": "33S", "quadrupole_coupling_size_MHz": 3.58, "highest_NQR_line_MHz": 1.81}, "S3": {"Vzz_1e21_V_per_m2": -2.91, "asymmetry": 0.56, "isotope": "33S", "quadrupole_coupling_size_MHz": 4.89, "highest_NQR_line_MHz": 2.57}, "S4": {"Vzz_1e21_V_per_m2": -2.8, "asymmetry": 0.72, "isotope": "33S", "quadrupole_coupling_size_MHz": 4.7, "highest_NQR_line_MHz": 2.55}, "S5": {"Vzz_1e21_V_per_m2": 3.05, "asymmetry": 0.67, "isotope": "33S", "quadrupole_coupling_size_MHz": 5.11, "highest_NQR_line_MHz": 2.74}}}, "ground_state": {"method": "r²SCAN", "program": "dft", "energy_above_hull_meV_per_atom": 0, "magnetic_order": "antiferromagnetic"}, "notes_on_the_results": {"notes": ["The gradients are those of the magnetic state, whose order, uneven filling of the orbitals or slight distortion can give a site a gradient or an asymmetry that the structure's symmetry forbids. Where it makes a site's atoms differ, the largest is given. Vzz runs from −1.64 to −1.53 at Cr3, from −2.60 to −2.52 at Cr4, from −3.07 to −2.83 at S1, from −2.13 to −1.67 at S2 and from −2.80 to −2.67 at S4. An NQR line leaves out the hyperfine field of that order, which would split it.", "The remaining notes are on the crystal's structure and ground state.", "In its magnetic order, a distortion shifts atoms by up to 0.04 Å, which is averaged out in the structure that is given.", "Without a U, the gap in r²SCAN of a compound with moments on an open d shell can be several times too narrow."]}, "run_times": {"this_property": ["r²SCAN single point with electric field gradients (36 atoms, 90 k-points, spin-polarised): 3.3 min on 16 vCPUs (AMD EPYC)."]}}